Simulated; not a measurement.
{"formula": "Sc2Pt4GaAl", "space_group": "P4/mmm", "property": "electric field gradients and quadrupole couplings", "method": {"name": "r²SCAN", "program": "dft", "known_error": "These runs use's own PAW data, which differ from the ground state's."}, "notes": ["The gradients are for atoms at rest. Vzz is the tensor's principal value of largest size. A coupling is the size of eQVzz/h, for the isotope's tabulated quadrupole moment Q (Stone, IAEA, INDC(NDS)-0833, 2021). A site's number counts its element's sites in the structure's order.", "Spin–orbit coupling is left out, which can move the gradients at and beside Pt. In our tests it moved some heavy elements' by next to nothing, and Bi's in Bi₂Se₃ by over half.", "We haven't compared a gradient at Pt with measurement, so the known error doesn't cover it."], "caution": "Some of these results are doubtful; see the notes after them.", "values": {"sites": {"Sc1": {"Vzz_1e21_V_per_m2": 0.85, "asymmetry": 0.0, "isotope": "45Sc", "quadrupole_coupling_size_MHz": 4.54, "highest_NQR_line_MHz": 0.972}, "Sc2": {"Vzz_1e21_V_per_m2": -0.79, "asymmetry": 0.0, "isotope": "45Sc", "quadrupole_coupling_size_MHz": 4.19, "highest_NQR_line_MHz": 0.898}, "Pt": {"Vzz_1e21_V_per_m2": -0.77, "asymmetry": 0.23, "Vzz_axis": "at right angles to c"}, "Ga": {"Vzz_1e21_V_per_m2": 0.28, "asymmetry": 0.0, "isotope": "69Ga", "quadrupole_coupling_size_MHz": 1.15, "highest_NQR_line_MHz": 0.573}, "Al": {"Vzz_1e21_V_per_m2": 0.02}}}, "structure": {"cell": {"a": 4.475, "c": 6.411}, "sites": [["Sc", "1a", 0, 0, 0], ["Sc", "1d", 0.5, 0.5, 0.5], ["Pt", "4i", 0, 0.5, 0.2458], ["Ga", "1b", 0, 0, 0.5], ["Al", "1c", 0.5, 0.5, 0]], "relaxed_in": "r²SCAN", "starting_structure": "a calculated one from the Open Quantum Materials Database"}, "ground_state": {"method": "r²SCAN", "program": "dft", "energy_above_hull_meV_per_atom": 92, "magnetic_order": "none"}, "notes_on_the_results": {"notes": ["At Pt, a coarser mesh of k-points changes the gradient by 6%.", "By Löwdin's projections in the DFT code, Pt's d orbitals hold 9.05 electrons, and dxy + dx²−y² − (dxz + dyz)/2 − dz² is +0.01, with z along the axis of Vzz. These counts move charge from anions to cations, so they compare only between sites with like neighbours, and to about 0.03 electron. A positive imbalance makes Vzz more positive, but uneven p orbitals, which aren't counted, often outweigh it.", "The gradient at Pt is what is left of large parts that cancel.", "At Sc1, Sc2, Ga and Al, a coarser mesh of k-points may change the gradient by up to a quarter, or by 0.04 × 10²¹ V/m² where it is small.", "At Al the asymmetry comes out as 0.00, and 27Al's coupling and highest NQR line as 0.082 and 0.025 MHz. Only Vzz is given as a value, and it shows only that the gradient is near zero, since in a metal so small a one may be mostly the k-mesh's noise.", "The remaining notes are on the crystal's structure and ground state.", "Started from a learned potential's guess instead, DFT relaxes the crystal into another form, with space group P4/mmm and 15.80 Å³ per atom, which is 8 meV per atom lower, and which the energy above the hull doesn't count."]}, "run_times": {"this_property": ["r²SCAN single point with electric field gradients (8 atoms, 2,916 k-points): 2.2 min on 4 vCPUs (Intel Xeon).", "r²SCAN single point with electric field gradients on a coarser k-mesh as a check (8 atoms, 1,372 k-points): 53 s on 4 vCPUs (Intel Xeon).", "r²SCAN single point (8 atoms, 640 k-points): 29 s on 4 vCPUs (Intel Xeon).", "Together these used 14 vCPU-minutes."]}}